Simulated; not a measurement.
{"formula": "Sr3BiP", "space_group": "P2_1/c", "property": "effective masses", "method": {"name": "r²SCAN+rVV10 without spin–orbit coupling or phonons, as the bare bands' conductivity masses, averaged over each edge's carriers at 300 K", "program": "The DFT code and BoltzTraP2 26.3.1", "known_error": "Without spin–orbit coupling, masses in compounds of Tl, Pb, Bi, Po or At can be far off, and in our tests on two lead chalcogenides were about four times the measured ones or more."}, "notes": ["A carrier's mass is the harmonic mean over directions.", "The distance to the next band is the least at one k-point, among the states within 0.1 eV of the edge.", "Spin–orbit coupling on its heavy atoms can change the masses markedly.", "Coordinates of k are in the reciprocal axes of the conventional cell.", "The remaining notes are on the crystal's structure and ground state.", "Without spin–orbit coupling, the gap in r²SCAN+rVV10 of a compound of Pb, Bi or Po can be far wider than the real one, as it is in PbTe and Bi₂Te₃.", "With spin–orbit coupling a gap in r²SCAN+rVV10 is usually too narrow, so it needn't be nearer the real one than the gap without."], "caution": "The crystal's structure or ground state is in some doubt; see the notes after the results.", "structure": {"cell": {"a": 9.275, "b": 8.483, "c": 8.976, "beta": 99.44}, "sites": [["Sr", "4e", 0.0485, 0.0004, 0.2171], ["Sr", "4e", 0.2571, 0.6123, 0.078], ["Sr", "4e", 0.3673, 0.2044, 0.9795], ["Bi", "4e", 0.4104, 0.5657, 0.7637], ["P", "4e", 0.0597, 0.2178, 0.5089]], "relaxed_in": "r²SCAN+rVV10", "starting_structure": "a calculated one from the Alexandria database"}, "values": {"electron_mass_mₑ": 0.2, "electron_masses_by_direction_mₑ": {"at 8° from [101]": 0.17, "at 6° from [10−1]": 0.19, "along b": 0.26}, "electron_density_of_states_mass_mₑ": 0.19, "effective_density_of_conduction_states_at_300_K_per_cm3": 2.1e+18, "conduction_bottom_at": "Γ", "distance_to_the_next_conduction_band_eV": 0.55, "hole_mass_mₑ": 1.6, "hole_masses_by_direction_mₑ": {"along b": 0.77, "at 5° from c": 2.4, "at 5° from the normal to the bc plane": 6.9}, "hole_density_of_states_mass_mₑ": 3.1, "effective_density_of_valence_states_at_300_K_per_cm3": 1.3e+20, "valence_top_at": "near k = (0.25, 0, −0.22)", "distance_to_the_next_valence_band_eV": 0.03}, "ground_state": {"method": "r²SCAN+rVV10", "program": "dft", "energy_above_hull_meV_per_atom": 62, "magnetic_order": "none"}, "notes_on_the_results": {"notes": ["The remaining notes are on the crystal's structure and ground state.", "The crystal lies 62 meV per atom above another structure of this formula, one built by analogy with a form of Ca₃BiP, in space group Pnma."]}, "run_times": {"this_property": ["r²SCAN+rVV10 single point with band energies, 7 runs (20 atoms, 36 k-points): from 6 s (bands at 1 k-point) to 59 s (bands at 320 k-points) on 16 vCPUs, summing to 4.3 min.", "BoltzTraP2, band interpolation and Boltzmann transport (20 atoms, 7 bands, 616 irreducible k-points): 13 s on 4 vCPUs (Intel Xeon).", "Together these used 70 vCPU-minutes."]}}